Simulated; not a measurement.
{"formula": "Rh5PdGa4", "space_group": "P4/mmm", "property": "plasma frequency and Fermi velocity", "method": {"name": "r²SCAN", "program": "The DFT code and BoltzTraP2 26.3.1", "known_error": "In our tests on 28 metals, its plasma frequencies missed the measured ones by 13% in the median and were mostly too high, most of all in the magnets Fe and FeSn, at 1.7 and 2.6 times the measured."}, "notes": ["BoltzTraP2 interpolated the bands from 366 irreducible k-points. The sums over the Fermi surface are at 300 K, without spin–orbit coupling. The plasma frequency is Drude's, unscreened. All electrons are taken to have one mean free path λ, which isn't calculated. Correlations that make electrons heavier are left out."], "structure": {"cell": {"a": 2.973, "c": 15.579}, "sites": [["Rh", "1a", 0, 0, 0], ["Rh", "2g", 0, 0, 0.1917], ["Rh", "2g", 0, 0, 0.3821], ["Pd", "1d", 0.5, 0.5, 0.5], ["Ga", "2h", 0.5, 0.5, 0.0981], ["Ga", "2h", 0.5, 0.5, 0.2955]], "relaxed_in": "r²SCAN", "starting_structure": "a calculated one from the Alexandria database"}, "values": {"plasma_frequency_eV": 3.85, "rms_fermi_velocity_1e5_m_per_s": 3.79, "resistivity_times_mean_free_path_1e-16_ohm_m2": 14.0, "lowest_plasma_frequency_eV": 2.32, "highest_plasma_frequency_eV": 4.42, "resistivity_times_mean_free_path_along_best_axis_1e-16_ohm_m2": 10.6, "resistivity_times_mean_free_path_along_worst_axis_1e-16_ohm_m2": 37.7}, "ground_state": {"method": "r²SCAN", "program": "dft", "energy_above_hull_meV_per_atom": 35, "magnetic_order": "none"}, "notes_on_the_results": {"notes": ["The plasma frequency is 4.42 eV in the ab plane and 2.32 along c, with a root mean square of 3.85. On their own k-mesh, these sums have 0.54 states per eV and atom at the Fermi level.", "The resistivity times λ is 10.6 × 10⁻¹⁶ Ω m² in the ab plane and 37.7 along c, with a harmonic mean of 14.0."]}, "run_times": {"this_property": ["r²SCAN single point with band energies (10 atoms, 507 k-points, bands at 63 k-points): 19 s on 4 vCPUs (AMD EPYC).", "r²SCAN single point with band energies, 4 runs (10 atoms, 507 k-points): from 11 s (bands at 156 k-points) to 18 s (bands at 366 k-points) on 16 vCPUs (AMD EPYC), summing to 61 s.", "BoltzTraP2, band interpolation and Boltzmann transport, 3 runs (10 atoms): from 7 s (13 bands, 63 irreducible k-points) to 9 s (15 bands, 366 irreducible k-points) on 4 vCPUs (AMD EPYC), summing to 23 s.", "Together these used 19 vCPU-minutes."]}}